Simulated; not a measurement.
{"fragment": "SiH2Br", "formula": "SiH2Br", "face": "TiSi(210)", "about": "Part of a network of reactions for the thermal atomic layer deposition of TiSi on itself. The slab was cut from the crystal at rev-vdW-DF2's lattice (a = 6.520, b = 3.632, c = 4.994 Å), and is 8.2 Å thick, with its lowest 56% of atoms held and Si outermost. In rev-vdW-DF2 it had the lowest surface energy of 38 endings of 9 low-index faces that aren't polar, each in its smallest cell, at chemical potentials midway between those of the film's equilibria with its two neighbouring solids. In rev-vdW-DF2's tests of this slab with Cl, CO and an adatom, a finer k-mesh than the energies' moved an energy of adsorption by up to 0.005 eV (0.3%), a wider cell (where the site was the same) by 0.006 eV (0.4%), and more held layers by 0.03 eV (1.6%), where the percentages are of those energies' mean size.", "method": "Plane-wave PAW DFT. rev-vdW-DF2 made the structures and vibrations, from starts that learned potentials proposed, and r²SCAN+rVV10, optB88-vdW and RPBE are single points on those structures. optB88-vdW is close kin to rev-vdW-DF2, so their agreement shows little, and RPBE has no dispersion, so it binds large fragments too weakly. A star marks what is adsorbed. Each fragment is alone in its cell on a clean face, where a film that grows is crowded and rough. Energies are electronic, with no zero-point energy unless they say so. The slab is Ti32Si32, with its lowest 36 atoms held, in a cell of 0.97 nm² by 25 Å, with a dipole correction. Its k-mesh is 2×2 shifted for structures and 3×3 shifted for energies, which are extrapolated from a Gaussian smearing of 0.2 eV. Each energy had a search for lower electronic states. rev-vdW-DF2's also tested for a magnet, and the other methods have spin only where it found one. Free molecules and solids were relaxed in rev-vdW-DF2 too, in cells and meshes of their own, and each method has one cutoff for them and the slab. Atoms count as bonded within 1.22 times the sum of their covalent radii plus 0.1 Å, and hollows of different stacking aren't told apart. Wavenumbers are with the slab held still, so by the reduced mass the stretch of a bond to one of its atoms is too low, by up to about half where that atom is much the lighter.", "search": "The learned potential PET-MAD relaxed 40 starts, which were made by docking it at random sites. It then tried 16 changes to the lowest. Another learned potential relaxed 96 more starts. DFT relaxed 3 of the proposed structures.", "known_errors": ["Against 9 binding energies of H, O and small molecules on Ru, Rh and Ir, derived from measurements, the mean absolute error was 0.33 eV (29% of the mean size) in rev-vdW-DF2, 0.49 (43%) in r²SCAN+rVV10, 0.33 (29%) in optB88-vdW and 0.29 (25%) in RPBE. In rev-vdW-DF2, all of them were too strong. RPBE's error is mostly that of NH₃ and two alkanes, which it binds too weakly or not at all. In rev-vdW-DF2, 7 differences between them of over 0.2 eV (0.61 on average) were 25% off, and 100% had the right sign. So rev-vdW-DF2 missed our pass mark (0.2 eV and 25%, with differences under 50% off and 85% right in sign). Trends between faces are barely tested. No measured case had a halogen, a precursor or a large ligand, or was on Mo or a compound.", "A random 75 early fragments were searched again, about three times as hard and from another seed. In rev-vdW-DF2 that found a state over 0.1 eV lower (3% of a mean formation energy) in 6 of them, by at most 0.8 eV. The larger ones among them had had about 50 to 65 starts on PET-MAD, where later ones have 112."], "first_starts_that_became_something_else_on_PET-MAD": {"SiH2* + Br*": 9}, "formation_energy_eV": {"reaction": "SiH4(g) + HBr(g) → SiH2Br* + 1.5 H2(g)", "rev-vdW-DF2": -2.08, "r²SCAN+rVV10": -2.07, "optB88-vdW": -2.04, "RPBE": -1.19, "range": "0.89 eV, 48% of their mean size (0.04 eV without RPBE)", "signs": "agree"}, "in_rev-vdW-DF2": {"bonded": "Si to 1 Si and 2 Ti; H to 1 Ti; Br to 1 Ti", "bonds_to_the_slab_Å": {"Si1–Ti(s)": [2.49, 2.84], "Si1–Si(s)": [2.8], "H3–Ti(s)": [2.0], "Br4–Ti(s)": [2.68]}, "own_bonds_Å": {"Si1–H2": 1.5, "Si1–H3": 1.6, "Si1–Br4": 2.51}, "bader_charge_e": -0.64, "bader_charges_e": {"Si1": 1.23, "H2": -0.61, "H3": -0.65, "Br4": -0.6}, "work_function_eV": {"clean": 4.59, "with_it": 4.79}, "d_band_centre_of_the_bonded_atoms_when_clean_eV": 1.03, "largest_move_of_a_slab_atom_Å": 0.23, "wavenumbers_cm-1": "52 70 110 178 188 276 455 625 679 1112 1590 2091", "poses_and_their_eV_above_it_on_the_structures_mesh": [["Si to 1 Si and 2 Ti; H to 1 Ti; Br to 1 Ti", 0.0], ["Si to 1 Si and 2 Ti; H to 1 Ti; Br to 1 Ti", 0.04], ["Si to 1 Si and 2 Ti; H to 1 Ti", 0.39]], "structure_Å": "Si1 0.00 0.00 1.44; H2 0.49 0.49 2.77; H3 -1.51 0.53 1.55; Br4 -0.42 -2.33 2.29; Ti(s) 0.98 -0.04 -0.85; Ti(s) -1.88 1.26 -0.27; Si(s) 0.39 2.36 -0.02; Ti(s) 0.31 -3.07 -0.19"}, "run_times": ["a search for a fragment's poses with the learned potential PET-MAD (68 atoms): 142 s on 16 vCPUs (AMD EPYC).", "relaxations with a learned potential, and not DFT (68 atoms): 17 s on one shared H100.", "rev-vdW-DF2 relaxation of a slab, 4 runs (64 to 68 atoms): 41 to 93 s each on 16 vCPUs (AMD EPYC, Intel Xeon).", "rev-vdW-DF2 single point on a slab, with a search for lower electronic states, 3 runs (64 to 68 atoms): 60 to 249 s each on 16 vCPUs (AMD EPYC, Intel Xeon).", "r²SCAN+rVV10 single point on a slab, with a search for lower electronic states, 2 runs (64 to 68 atoms): 227 to 346 s each on 16 vCPUs (Intel Xeon).", "optB88-vdW single point on a slab, with a search for lower electronic states, 2 runs (64 to 68 atoms): 72 to 135 s each on 16 vCPUs (Intel Xeon).", "RPBE single point on a slab, with a search for lower electronic states, 2 runs (64 to 68 atoms): 23 to 32 s each on 16 vCPUs (AMD EPYC, Intel Xeon).", "rev-vdW-DF2 force constants of an adsorbate by finite differences in the DFT code (68 atoms): 219 s on 16 vCPUs (AMD EPYC)."]}